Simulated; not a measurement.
{"step": "CHCHCC* → C2H2* + C2*", "face": "CoSi₂(110)", "about": "Part of a network of reactions for the thermal atomic layer deposition of CoSi2 on itself. The slab was cut from the crystal at rev-vdW-DF2's lattice (a = 5.349 Å), and is 7.6 Å thick, with its lowest 60% of atoms held and Co and Si outermost. In rev-vdW-DF2 its surface energy is 16% above that of the lowest face that was tried, (111), at chemical potentials midway between those of the film's equilibria with its two neighbouring solids. In rev-vdW-DF2's tests of this slab with Cl, CO and an adatom, a finer k-mesh than the energies' moved an energy of adsorption by up to 0.03 eV (1.8%), a wider cell (where the site was the same) by 0.02 eV (1.3%), and more held layers by 0.03 eV (1.8%), where the percentages are of those energies' mean size.", "method": "Plane-wave PAW DFT in our DFT code. rev-vdW-DF2 made the structures and vibrations, from starts that learned potentials proposed, and r²SCAN+rVV10, optB88-vdW and RPBE are single points on those structures. optB88-vdW is close kin to rev-vdW-DF2, so their agreement shows little, and RPBE has no dispersion, so it binds large fragments too weakly. A star marks what is adsorbed. Each fragment is alone in its cell on a clean face, where a film that grows is crowded and rough. Energies are electronic, with no zero-point energy unless they say so. The slab is Co30Si60, with its lowest 54 atoms held, in a cell of 1.21 nm² by 25 Å, with a dipole correction. Its k-mesh is 2×2 shifted for structures and 3×3 shifted for energies, which are extrapolated from a Gaussian smearing of 0.2 eV. Each energy had a search for lower electronic states. rev-vdW-DF2's also tested for a magnet, and the other methods have spin only where it found one. Wavenumbers are with the slab held still, so by the reduced mass the stretch of a bond to one of its atoms is too low, by up to about half where that atom is much the lighter. Reactants and products are each at their lowest found, and apart, from runs that aren't among those timed here. Atoms count as bonded within 1.22 times the sum of their covalent radii plus 0.1 Å, and hollows of different stacking aren't told apart.", "search": "The learned potential PET-MAD began 18 scans and 40 guesses with the bonds half made, and refined the lowest, which it also tried at 24 other places. Another learned potential climbed from 32 copies of the lowest tops. DFT tried 2 of the lowest paths, and a lower one may exist. Moves between sites and conformers are taken to be faster than the step. One calculator jumped between all these structures, which is the likely cause of any warning on its trajectory's energy.", "known_errors": ["Against 15 barriers of small molecules on Ru, Rh, Ir and NiAl, derived from measurements (three are those of functionals that match molecular beams, one of them RPBE), the mean absolute error was 0.41 eV (46% of the mean size) in rev-vdW-DF2, 0.50 (55%) in r²SCAN+rVV10, 0.35 (39%) in optB88-vdW and 0.16 (18%) in RPBE. On average rev-vdW-DF2 put the 7 from the gas 0.56 eV (77%) too low, the 5 splittings on the surface 0.29 eV (31%) too low and the 3 recombinations 0.28 eV (22%) too high. In rev-vdW-DF2, 29 differences between them of over 0.2 eV (0.87 on average) were 58% off, and 86% had the right sign. So rev-vdW-DF2 missed our pass mark (0.2 eV and 25%, with differences under 50% off and 85% right in sign). RPBE met it. Trends between faces are barely tested. No measured case had a halogen, a precursor or a large ligand, or was on Mo or a silicide.", "A random 162 steps were searched again on PET-MAD alone, about three times as hard and from another seed. In rev-vdW-DF2 its top was over 0.1 eV lower (about 14% of a typical barrier) in 24, and that much higher in 11. Only 10 of the lower ones were converged saddles that lead to the products, and those were at most 0.5 eV lower.", "As a test of the program alone, VASP made r²SCAN+rVV10 single points on the same structures for 1099 steps of smaller fragments without spin. Its barriers differed from our DFT code's by a mean 0.004 eV (0.6% of their mean size), and by at most 0.03."], "outcome": "The top is a saddle that was converged on DFT's forces, with a negative curvature along its mode. DFT relaxations from its two sides gave the structures before and after it. Those could stop at 0.05 eV/Å, so either may be a shelf and no true minimum.", "top_above_the_reactants_eV": {"rev-vdW-DF2": 1.15, "r²SCAN+rVV10": 1.07, "optB88-vdW": 1.11, "RPBE": 1.23, "range": "0.16 eV, 14% of their mean size (0.08 eV without RPBE)"}, "reaction_energy_eV": {"rev-vdW-DF2": 0.22, "r²SCAN+rVV10": -0.05, "optB88-vdW": 0.16, "RPBE": 0.19, "range": "0.27 eV, 174% of their mean size (0.27 eV without RPBE)", "signs": "differ"}, "rates": {"about": "By transition-state theory, at kT/h over the highest in free energy of the top and the two sides, with no tunnelling, diffusion or count of equivalent paths. Where two fragments meet, a constant is per site, and is to be multiplied by both coverages. The adsorbate's atoms vibrate harmonically on a rigid slab, with imaginary modes and those under 50 cm⁻¹ raised to that, which understates the entropy of what is loosely bound.", "°C": [200, 300, 400], "forward": {"rev-vdW-DF2_zero_point_change_to_the_top_eV": -0.07, "rev-vdW-DF2_prefactor_over_the_top_at_300_°C_per_s": "1.2e+13", "log10_rate_constant_per_s": {"rev-vdW-DF2": [1.5, 3.6, 5.1], "r²SCAN+rVV10": [2.4, 4.3, 5.7], "optB88-vdW": [1.9, 3.9, 5.3], "RPBE": [0.6, 2.8, 4.4], "range": [1.8, 1.5, 1.3], "range_without_RPBE": [0.9, 0.7, 0.6]}}, "backward": {"rev-vdW-DF2_zero_point_change_to_the_top_eV": -0.03, "rev-vdW-DF2_prefactor_over_the_top_at_300_°C_per_s": "6.1e+12", "log10_rate_constant_per_s": {"rev-vdW-DF2": [3.2, 4.9, 6.1], "r²SCAN+rVV10": [1.2, 3.2, 4.7], "optB88-vdW": [3.0, 4.7, 5.9], "RPBE": [2.0, 3.9, 5.2], "range": [2.0, 1.7, 1.4], "range_without_RPBE": [2.0, 1.7, 1.4]}}}, "in_rev-vdW-DF2": {"apart": {"CHCHCC*": "C to 1 Co and 2 Si; C to 1 Si; C to 1 Co; C to 1 Co and 1 Si", "C2H2*": "C to 1 Co and 1 Si (×2)", "C2*": "C to 1 Co and 1 Si (×2)"}, "along_the_path": {"before": {"eV_against_the_top_on_the_structures_mesh": -1.13, "parting_C2–C3_Å": 1.47, "bonded": "C to 1 Co and 2 Si; C to 1 Si; C to 1 Co; C to 1 Co and 1 Si"}, "top": {"eV_against_the_top_on_the_structures_mesh": 0.0, "parting_C2–C3_Å": 2.14, "bonded": "C to 1 Co and 1 Si (×3); C to 1 Si"}, "after": {"eV_against_the_top_on_the_structures_mesh": -0.54, "parting_C2–C3_Å": 3.01, "bonded": "C to 1 Co and 1 Si (×4)"}}, "at_the_top": {"bonds_to_the_slab_Å": {"C1–Si(s)": [1.82], "C1–Co(s)": [1.96], "C2–Si(s)": [1.89], "C3–Si(s)": [1.96], "C3–Co(s)": [2.16], "C5–Si(s)": [1.89], "C5–Co(s)": [1.98]}, "own_bonds_Å": {"C1–C2": 1.3, "C3–H4": 1.1, "C3–C5": 1.42, "C5–H6": 1.1}, "bader_charge_e": -2.94, "bader_charges_e": {"C1": -0.94, "C2": -0.67, "C3": -0.65, "H4": 0.06, "C5": -0.79, "H6": 0.05}, "work_function_eV": {"clean": 5.09, "with_it": 4.97}, "d_band_centre_of_the_bonded_atoms_when_clean_eV": -1.17, "largest_move_of_a_slab_atom_Å": 0.19, "wavenumbers_cm-1": "419i 183 309 371 395 448 474 486 593 602 748 907 1059 1183 1208 1594 2976 3009", "structure_Å": "C1 0.00 0.00 1.12; C2 0.04 1.29 1.27; C3 2.06 1.96 1.49; H4 2.11 2.55 2.42; C5 2.83 0.76 1.48; H6 3.37 0.48 2.39; Co(s) -1.62 -0.02 0.00; Si(s) 0.45 -1.45 0.11; Si(s) -0.95 2.32 0.02; Co(s) 3.68 1.86 0.06; Si(s) 1.75 3.14 -0.04; Si(s) 2.97 -0.49 0.07"}}, "run_times": ["a search for a fragment's poses with the learned potential PET-MAD (96 atoms): 836 s on 16 vCPUs (AMD EPYC).", "a search for a step's saddles with the learned potential PET-MAD (96 atoms): 859 s on 16 vCPUs (Intel Xeon).", "rev-vdW-DF2 search for a saddle and its ends in our DFT code, with the learned potential PET-MAD choosing the steps, 2 runs (96 atoms): 411 to 971 s each on 16 vCPUs (AMD EPYC, Intel Xeon).", "rev-vdW-DF2 relaxation of a slab in our DFT code (90 atoms): 25 s on 16 vCPUs (AMD EPYC).", "rev-vdW-DF2 single point on a slab in our DFT code, with a search for lower electronic states, 3 runs (90 to 96 atoms): 59 to 470 s each on 16 vCPUs (AMD EPYC, Intel Xeon).", "r²SCAN+rVV10 single point on a slab in our DFT code, with a search for lower electronic states, 2 runs (90 to 96 atoms): 132 to 435 s each on 16 vCPUs (AMD EPYC, Intel Xeon).", "optB88-vdW single point on a slab in our DFT code, with a search for lower electronic states, 2 runs (90 to 96 atoms): 53 to 154 s each on 16 vCPUs (AMD EPYC, Intel Xeon).", "RPBE single point on a slab in our DFT code, with a search for lower electronic states, 2 runs (90 to 96 atoms): 38 s each on 16 vCPUs (AMD EPYC, Intel Xeon).", "searches for saddles and their ends with a learned potential, and not DFT (96 atoms): 22 s on one shared H100.", "rev-vdW-DF2 force constants of an adsorbate by finite differences in our DFT code (96 atoms): 683 s on 16 vCPUs (AMD EPYC)."]}